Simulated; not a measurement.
{"formula": "HgI2", "space_group": "P4_2/nmc", "property": "Seebeck coefficient against doping and temperature", "of": {"carriers": "holes"}, "method": {"name": "Boltzmann equation at a constant relaxation time, on r²SCAN's bands with spin–orbit coupling and without rVV10", "program": "The DFT code and BoltzTraP2 26.3.1", "known_error": "In our only tests with gaps over 1 eV in r²SCAN, on three oxides and TiCoSb, whose gaps reach 2.2 eV, it fell short of all 14 measured coefficients, typically by a third. Our checks add no k-points between the lines that a note describes, so a value can occasionally be off by several times what they show, above all where many bands cross near an edge, as in a supercell."}, "notes": ["Each mass is that of one parabolic band with as many holes and the same conductivity or Seebeck coefficient.", "The values without an axis are for grains of all orientations side by side.", "While one sign of carrier conducts, the coefficient depends on how the relaxation time changes with energy, and not on its length. The second set of values has scattering in proportion to the density of states, which in doped crystals missed measurements by more, nearly always falling short, and sometimes had the wrong sign.", "Doping only moves the Fermi level in the static crystal's bands, which is crude at 10²¹ per cm³. Phonon drag and polarons are left out, and whether the crystal can be so doped or so heated isn't calculated.", "The remaining notes are on the crystal's structure and ground state.", "The gap of a halide in r²SCAN+rVV10 is typically 25 to 35% too narrow, by our tests.", "With spin–orbit coupling a gap in r²SCAN+rVV10 is usually too narrow, so it needn't be nearer the real one than the gap without."], "values": {"net_doping_per_cm3": [1e+18, 1e+19, 1e+20, 1e+21], "seebeck_coefficient_microvolt_per_K": {"300 K": [413, 228, 103, 53], "600 K": [561, 367, 199, 96], "900 K": [651, 458, 273, 132]}, "seebeck_coefficient_with_scattering_by_density_of_states_microvolt_per_K": {"300 K": [333, 145, 12, 38], "600 K": [450, 254, 83, 41], "900 K": [509, 334, 150, 53]}, "seebeck_coefficient_by_axis_microvolt_per_K": {"a": {"300 K": [408, 222, 101, 54], "600 K": [562, 368, 203, 97], "900 K": [656, 462, 278, 134]}, "c": {"300 K": [436, 250, 110, 50], "600 K": [559, 364, 184, 92], "900 K": [634, 441, 253, 124]}}, "conductivity_over_relaxation_time_1e18_per_ohm_m_s": {"300 K": [0.044, 0.41, 2.7, 13], "600 K": [0.026, 0.25, 2.1, 13], "900 K": [0.019, 0.19, 1.7, 13]}, "conductivity_over_relaxation_time_by_axis_1e18_per_ohm_m_s": {"a": {"300 K": [0.053, 0.48, 3.1, 17], "600 K": [0.03, 0.3, 2.5, 17], "900 K": [0.022, 0.22, 2.1, 16]}, "c": {"300 K": [0.026, 0.25, 2.1, 5.2], "600 K": [0.017, 0.17, 1.5, 6.8], "900 K": [0.012, 0.12, 1.1, 7.0]}}, "undoped_seebeck_coefficient_microvolt_per_K": {"600 K": -676, "900 K": -503}, "undoped_seebeck_coefficient_with_scattering_by_density_of_states_microvolt_per_K": {"600 K": -984, "900 K": -679}, "undoped_seebeck_coefficient_by_axis_microvolt_per_K": {"a": {"600 K": -640, "900 K": -475}, "c": {"600 K": -770, "900 K": -574}}, "undoped_conductivity_over_relaxation_time_1e18_per_ohm_m_s": {"600 K": 2.4e-05, "900 K": 0.0023}, "undoped_conductivity_over_relaxation_time_by_axis_1e18_per_ohm_m_s": {"a": {"600 K": 2.6e-05, "900 K": 0.0025}, "c": {"600 K": 2e-05, "900 K": 0.0019}}, "undoped_carriers_of_each_sign_per_cm3": {"600 K": 170000000000000.0, "900 K": 1.9e+16}, "fermi_level_below_the_valence_band_top_eV": {"300 K": [-0.06, 0.01, 0.1, 0.26], "600 K": [-0.2, -0.08, 0.05, 0.25], "900 K": [-0.38, -0.2, -0.01, 0.23]}, "conductivity_mass_in_electron_masses": {"300 K": [0.64, 0.69, 1.0, 2.2], "600 K": [1.1, 1.1, 1.3, 2.1], "900 K": [1.5, 1.5, 1.6, 2.1]}, "seebeck_mass_in_electron_masses": {"300 K": [0.54, 0.56, 0.81, 1.8], "600 K": [0.85, 0.87, 1.0, 1.7], "900 K": [1.2, 1.2, 1.3, 1.7]}, "highest_power_factor_over_relaxation_time_1e10_W_per_m_K2_s": {"300 K": 3.7, "600 K": 12, "900 K": 23}, "doping_at_that_power_factor_per_cm3": {"300 K": 1e+21, "600 K": 1e+21, "900 K": 1e+21}, "seebeck_coefficient_at_that_power_factor_microvolt_per_K": {"300 K": 53, "600 K": 96, "900 K": 132}, "with_a_coefficient_of_at_least_100_microvolt_per_K": {"highest_power_factor_over_relaxation_time_1e10_W_per_m_K2_s": {"300 K": 3.0, "600 K": 12}, "doping_at_that_power_factor_per_cm3": {"300 K": 1e+20, "600 K": 9e+20}, "seebeck_coefficient_at_that_power_factor_microvolt_per_K": {"300 K": 101, "600 K": 100}}, "gap_of_these_bands_eV": 1.2}, "structure": {"origin_choice": 2, "cell": {"a": 4.4, "c": 12.466}, "sites": [["Hg", "2a", 0.75, 0.25, 0.75], ["I", "4d", 0.25, 0.25, 0.1085]], "relaxed_in": "r²SCAN+rVV10", "starting_structure": "a measured one from the Crystallography Open Database"}, "ground_state": {"method": "r²SCAN+rVV10", "program": "dft", "energy_above_hull_meV_per_atom": 0, "magnetic_order": "none"}, "notes_on_the_results": {"notes": ["The bands have a gap of 1.20 eV, against a gap of 1.49 eV without spin–orbit coupling.", "The sums count the calculated bands' states within 1.2 eV of the band edges, with BoltzTraP2's limit on the Fermi function's argument (fd._FD_XMAX) set to 60. For the second set, our script finds the mean squared velocity at each energy in bins of 0.005 meV, on up to eight randomly shifted k-meshes.", "BoltzTraP2 interpolated the bands from 286 k-points that symmetry leaves distinct, and misses further points near the edges by about 1 meV. The crystal's lattice planes lie up to 12.5 Å apart, so each k-point near a band edge was put on a line of 16 across the zone, at right angles to those planes. As a check, the sums were repeated with lines of half as many, and with a Fourier series that is smoother from one line to the next, each time with other random shifts. That changes the given tables of Seebeck coefficients and conductivities by 3% or less, with a coefficient's size taken as at least 86 μV/K and at most 500.", "At 900 K and light doping, the undoped crystal's own electrons and holes shrink the second set's values. Those values then hang on the gap.", "The undoped values hang on the gap, and the coefficient above all on the assumption that electrons and holes have the same relaxation time. At 600 and 900 K they hold only for a perfect crystal, since a real one's defects can outnumber so few carriers. At 300 K so few carriers cross the gap that they aren't given.", "The highest power factor is sought among the dopings of 10¹⁷ to 10²¹ per cm³ that give the coefficient the carriers' own sign, and leave the Fermi level within 0.5 eV of the gap. At 300, 600 and 900 K it is still rising at one of those limits. At 300 and 600 K its coefficient is under 100 μV/K in size, so the carriers' own conduction of heat would leave a poor thermoelectric."]}, "run_times": {"this_property": ["r²SCAN single point, 2 runs (6 atoms): 6 s (36 k-points) and 10 s (144 k-points) on 4 vCPUs (AMD EPYC).", "r²SCAN single point with band energies, 2 runs (6 atoms, 36 k-points): 7 s (bands at 3 k-points) and 10 s (bands at 40 k-points) on 4 vCPUs (AMD EPYC).", "r²SCAN+SOC single point with band energies, 2 runs (6 atoms, 36 k-points): 8 s (bands at 26 k-points) and 14 s (bands at 49 k-points) on 16 vCPUs (AMD EPYC).", "r²SCAN+SOC single point with band energies, 2 runs (6 atoms, 36 k-points): 12 s (bands at 3 k-points) and 20 s (bands at 19 k-points) on 4 vCPUs (AMD EPYC).", "r²SCAN+SOC single point with band energies (6 atoms, 36 k-points, bands at 219 k-points): 3.8 min on 4 vCPUs (Intel Xeon).", "BoltzTraP2, band interpolation and Boltzmann transport, 3 runs (6 atoms, 7 bands): from 13 s to 19 s (both of those: 286 irreducible k-points) on 4 vCPUs (AMD EPYC), summing to 49 s.", "Together these used 29 vCPU-minutes."]}}